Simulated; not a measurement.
{"formula": "V12Ge3Si", "space_group": "Pmmm", "property": "plasma frequency and Fermi velocity", "method": {"name": "r²SCAN", "program": "The DFT code and BoltzTraP2 26.3.1", "known_error": "In our tests on 28 metals, its plasma frequencies missed the measured ones by 13% in the median and were mostly too high, most of all in the magnets Fe and FeSn, at 1.7 and 2.6 times the measured."}, "notes": ["BoltzTraP2 interpolated the bands from 2940 irreducible k-points. The sums over the Fermi surface are at 300 K, without spin–orbit coupling. The plasma frequency is Drude's, unscreened. All electrons are taken to have one mean free path λ, which isn't calculated. Correlations that make electrons heavier are left out.", "These are the figures of the magnetic order that is given, and can change much with that order."], "caution": "The crystal's structure or ground state is in some doubt; see the notes after the results.", "values": {"plasma_frequency_eV": 2.99, "rms_fermi_velocity_1e5_m_per_s": 1.95, "resistivity_times_mean_free_path_1e-16_ohm_m2": 11.7, "lowest_plasma_frequency_eV": 2.95, "highest_plasma_frequency_eV": 3.02, "resistivity_times_mean_free_path_along_best_axis_1e-16_ohm_m2": 11.6, "resistivity_times_mean_free_path_along_worst_axis_1e-16_ohm_m2": 12.0, "spin_polarisation_of_current_percent": -12}, "structure": {"cell": {"a": 4.72, "b": 4.72, "c": 9.445}, "sites": [["V", "2i", 0.2485, 0, 0], ["V", "2j", 0.2573, 0, 0.5], ["V", "2r", 0, 0.5, 0.1247], ["V", "2r", 0, 0.5, 0.378], ["V", "4v", 0.5, 0.2534, 0.2539], ["Ge", "1f", 0.5, 0.5, 0], ["Ge", "2q", 0, 0, 0.2504], ["Si", "1h", 0.5, 0.5, 0.5]], "relaxed_in": "r²SCAN", "starting_structure": "a calculated one from the Alexandria database"}, "ground_state": {"method": "r²SCAN", "program": "dft", "energy_above_hull_meV_per_atom": 0, "magnetic_order": "ferromagnetic", "kind_of_order_is_decided_in_this_method": false}, "notes_on_the_results": {"notes": ["The plasma frequency is 3.02 eV along b, 3.01 along a and 2.95 along c, with a root mean square of 2.99.", "The resistivity times λ is 11.6 × 10⁻¹⁶ Ω m² along b, 11.7 along a and 12.0 along c, with a harmonic mean of 11.7.", "The mean plasma frequency is 1.99 eV for the majority spin and 2.24 eV for the minority spin, which add in squares. In these sums the two spins have 0.38 and 0.81 states per eV and atom, with root-mean-square velocities of 2.30 and 1.77 × 10⁵ m/s. With one relaxation time, the current's spin polarisation is 12%, in favour of the minority spin.", "The remaining notes are on the crystal's structure and ground state.", "The magnetic order is undecided, since the lowest states are too close to rank with confidence. DFT often gives a metal weak moments that the real one lacks, so this one's may not be real."]}, "run_times": {"this_property": ["r²SCAN single point with band energies, 16 runs (16 atoms, 448 k-points, spin-polarised): from 48 s (bands at 80 k-points) to 1.9 min (bands at 320 k-points) on 16 vCPUs (AMD EPYC), summing to 18 min.", "BoltzTraP2, band interpolation and Boltzmann transport, 5 runs (16 atoms): from 7 s (34 bands, 80 irreducible k-points) to 85 s (34 bands, 2,940 irreducible k-points) on 4 vCPUs (AMD EPYC), summing to 2.1 min.", "Together these used 4.9 vCPU-hours."]}}